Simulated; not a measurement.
{"formula": "YCo2Si4", "space_group": "Pnma", "property": "Bader charges", "method": {"name": "r²SCAN, with Bader's analysis of the density", "program": "our DFT code", "known_error": "In our tests on over 100 crystals, our DFT code's and VASP's mean charges of an element differed by 0.01 e in the median, and by about 0.3 e at most, in perchlorates, where our DFT code's match a calculation with all the electrons."}, "notes": ["Sites are numbered by element in the order of the structure's list, and are given only where an element's atoms differ by 0.05 e or more.", "A Bader charge is not an oxidation state: in a salt it's usually smaller, and in an alloy it also counts how the atoms share the space.", "Our own script averages the atoms' charges, and gives any maximum of the density on a bond between two like atoms of a non-metal or metalloid to those atoms.", "Electrons between the atoms, as in an electride, count as an atom's unless the density has a maximum there.", "The remaining notes are on the crystal's structure and ground state.", "r²SCAN puts the magnetic metals Cr, Fe and Co too low in energy beside many of their compounds, so one that has been made can seem unstable, most of all where that element is among its competing phases."], "values": {"mean_charges_e": {"Y": 1.58, "Co": -0.89, "Si": 0.05}, "charges_of_unlike_sites_e": {"Si1": 0.41, "Si2": -0.13, "Si3": 0.06, "Si4": -0.13}, "mean_basin_volumes_Å3": {"Y": 13.2, "Co": 13.5, "Si": 14.2}}, "structure": {"cell": {"a": 16.148, "b": 3.885, "c": 6.185}, "sites": [["Y", "4c", 0.1406, 0.25, 0.0126], ["Co", "4c", 0.2112, 0.25, 0.4872], ["Co", "4c", 0.4658, 0.25, 0.2465], ["Si", "4c", 0.0656, 0.25, 0.529], ["Si", "4c", 0.2969, 0.25, 0.7881], ["Si", "4c", 0.3197, 0.25, 0.183], ["Si", "4c", 0.4739, 0.25, 0.634]], "relaxed_in": "r²SCAN", "starting_structure": "a calculated one from the Alexandria database"}, "ground_state": {"method": "r²SCAN", "program": "our DFT code", "energy_above_hull_meV_per_atom": 92, "magnetic_order": "none"}, "run_times": {"this_property": ["Our DFT code, r²SCAN single point with Bader charges (28 atoms, 224 k-points): 52 s on 16 vCPUs (Intel Xeon)."]}}